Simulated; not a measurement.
{"formula": "C14H12FeN2O6", "space_group": "C2/c", "property": "refractive index and optical absorption", "method": {"name": "r²SCAN+rVV10 by independent particles, moved to HSE06's gap, without excitons, local fields, phonons or spin–orbit coupling", "program": "dft", "known_error": "We have no test on magnets, and in our tests on 54 other crystals with direct gaps over 1.2 eV, it missed the refractive index measured below the gap by 3% on average."}, "notes": ["The onsets share the error of HSE06's gap. In our tests on 44 magnetic insulators of 3d metals, HSE06 missed the measured gap, mostly an edge of absorption, by 0.7 eV on average, and was usually too wide.", "The remaining notes are on the crystal's structure and ground state.", "Without a U, the gap in r²SCAN+rVV10 of a compound with moments on an open d shell can be several times too narrow.", "r²SCAN+rVV10 can choose the wrong magnetic order, or give one to a crystal that really has none."], "caution": "Some of these results are doubtful; see the notes after them.", "values": {"refractive_index_at_long_wavelengths": 1.79, "electronic_permittivity": 3.19, "refractive_index_at_589_nm": 1.91, "refractive_index_at_589_nm_by_polarisation": {"at 29° from c": 1.71, "along b": 1.82, "at 27° from a": 2.16}, "birefringence_at_long_wavelengths": 0.225, "birefringence_at_589_nm": 0.452, "abbe_number": null, "onset_of_direct_absorption_at_1_per_μm_eV": 2.55, "onset_above_band_gap_eV": 0.0, "onset_of_direct_absorption_at_10_per_μm_eV": 2.56, "direct_absorption_at_589_nm_per_μm": 0, "efficiency_of_an_ideal_solar_cell_0.5_μm_thick_by_direct_absorption_percent": 9.7}, "structure": {"cell": {"a": 21.542, "b": 4.922, "c": 12.485, "beta": 92.19}, "sites": [["N", "8f", 0.0922, 0.0598, 0.4307], ["H", "8f", 0.057, 0.3706, 0.3371], ["H", "8f", 0.0897, 0.2766, 0.7563], ["H", "8f", 0.1233, 0.2241, 0.6317], ["H", "8f", 0.1358, 0.2472, 0.0177], ["H", "8f", 0.2329, 0.23, 0.9154], ["H", "8f", 0.2413, 0.1063, 0.2675], ["Fe", "4a", 0, 0, 0], ["C", "8f", 0.0482, 0.5055, 0.627], ["C", "8f", 0.0967, 0.2406, 0.351], ["C", "8f", 0.1048, 0.3792, 0.684], ["C", "8f", 0.1408, 0.1051, 0.9526], ["C", "8f", 0.1491, 0.2614, 0.2898], ["C", "8f", 0.1949, 0.0926, 0.8959], ["C", "8f", 0.1997, 0.0926, 0.3131], ["O", "8f", 0.0062, 0.3411, 0.5988], ["O", "8f", 0.0461, 0.2405, 0.1147], ["O", "8f", 0.1546, 0.4376, 0.2074]], "relaxed_in": "r²SCAN+rVV10", "starting_structure": "a measured one from the Crystallography Open Database"}, "ground_state": {"method": "r²SCAN+rVV10", "program": "dft", "energy_above_hull_meV_per_atom": 247, "magnetic_order": "antiferromagnetic"}, "notes_on_the_results": {"notes": ["Every transition is moved up by 1.43 eV, which makes the least direct gap 2.55 eV, as in HSE06. That is also its band gap.", "The transition across r²SCAN+rVV10's least direct gap is weak: its Kane energy 2|p|²/m is 0.14 eV, as a mean over polarisations. That is summed over the 2 transitions within about 0.03 eV of the lowest. The first transition at that point whose mean Kane energy is 1 eV or more lies 2.77 eV higher. But absorption is strong just above that gap, so the transition across the least direct gap doesn't describe the edge.", "Some polarisation reaches 1 per μm at 2.55 eV, and each has done so by 4.40 eV. But they don't all reach it at once until 4.60 eV.", "Up to 10 eV, the mean ε₂, smoothed by 0.1 eV, has 6 peaks, of which the lowest in energy and the most prominent are 2.3 at 2.7 eV, 2.3 at 5.3 eV, 4.0 at 6.4 eV and 2.8 at 7.8 eV.", "The mean index rises by 0.6962 from 656 to 486 nm, for an Abbe number of 1.3, which doesn't count, since the crystal absorbs at or near those wavelengths.", "Sunlight (AM1.5G) offers 5.6 mA/cm² above the band gap of 2.55 eV, of which a film 500 nm thick on a mirror, with no reflection at its front, absorbs 4.7. With only the radiative loss of a perfect absorber with that gap, a film's efficiency would be 9.7%. That is as uncertain as the absorption near the edge.", "The shift exceeds the gap that it corrects, so the strength of the absorption near the edge is uncertain. Where that absorption is strong, the index is uncertain too, even at long wavelengths. In a magnet one shift for all transitions is crude, and those within an ion's own shell, which colour many such crystals, are missing. Local fields would lower the index and the absorption most for light polarised perpendicular to its layers. In our tests on four layered semiconductors, that index less the one within the layers was 0.2 to 0.6 too high, so a large birefringence may be half the real one, and a small one many times too small or of the wrong sign."]}, "run_times": {"this_property": ["HSE06 single point with band energies (140 atoms, 4 k-points, bands at 2 k-points, spin-polarised): 3.0 min on 32 vCPUs (AMD EPYC).", "r²SCAN+rVV10 single point with independent-particle optics (140 atoms, 40 k-points, 606 bands, k·p interpolation between the k-points, spin-polarised): 9.9 min on 16 vCPUs (AMD EPYC).", "r²SCAN+rVV10 single point with independent-particle optics (140 atoms, 40 k-points, 1 k-point for the optics, 185 empty bands, spin-polarised): 16 min on 16 vCPUs (AMD EPYC).", "Together these used 8.6 vCPU-hours."]}}